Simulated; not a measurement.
{"formula": "Hf", "space_group": "Im-3m", "property": "Bader charges", "method": {"name": "r²SCAN, with Bader's analysis of the density", "program": "our DFT code", "known_error": "In our tests on over 100 crystals, our DFT code's and VASP's mean charges of an element differed by 0.01 e in the median, and by about 0.3 e at most, in perchlorates, where our DFT code's match a calculation with all the electrons."}, "notes": ["A Bader charge is not an oxidation state: in a salt it's usually smaller, and in an alloy it also counts how the atoms share the space.", "Our own script averages the atoms' charges, and gives any maximum of the density on a bond between two like atoms of a non-metal or metalloid to those atoms.", "Electrons between the atoms, as in an electride, count as an atom's unless the density has a maximum there.", "The values leave out spin–orbit coupling.", "The remaining notes are on the crystal's structure and ground state.", "A real form can lie above another if it is made at high pressure or temperature. DFT can also misrank two forms, as r²SCAN puts rutile above anatase, and hcp Co above bcc."], "structure": {"cell": {"a": 3.539}, "sites": [["Hf", "2a", 0, 0, 0]], "relaxed_in": "r²SCAN", "starting_structure": "a calculated one from the Materials Project"}, "values": {"mean_charges_e": {"Hf": 0.0}, "mean_basin_volumes_Å3": {"Hf": 22.2}}, "ground_state": {"method": "r²SCAN", "program": "our DFT code", "energy_above_hull_meV_per_atom": 208, "magnetic_order": "none"}, "notes_on_the_results": {"notes": ["The remaining notes are on the crystal's structure and ground state.", "Another structure of this formula, a measured one (COD 1539076) in space group P6_3/mmc, lies 208 meV per atom below the crystal."]}, "run_times": {"this_property": ["Our DFT code, r²SCAN single point with Bader charges (1 atom, 8,788 k-points): 2 s on 4 vCPUs (AMD EPYC)."]}}